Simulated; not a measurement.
{"formula": "Ag2InAl", "space_group": "C2/m", "property": "electric field gradients and quadrupole couplings", "method": {"name": "r²SCAN", "program": "dft", "known_error": "In our tests on 74 crystals, 83 quadrupole couplings of various elements lay typically 10% from the measured ones, and within 25% four times in five, though small ones can be far off."}, "notes": ["The gradients are for atoms at rest. Vzz is the tensor's principal value of largest size. A coupling is the size of eQVzz/h, for the isotope's tabulated quadrupole moment Q (Stone, IAEA, INDC(NDS)-0833, 2021).", "Spin–orbit coupling is left out, which can move the gradients at and beside In. In our tests it moved some heavy elements' by next to nothing, and Bi's in Bi₂Se₃ by over half."], "caution": "Some of these results are doubtful; see the notes after them.", "structure": {"cell": {"a": 9.354, "b": 2.96, "c": 5.56, "beta": 103.9}, "sites": [["Ag", "4i", 0.2395, 0, 0.7269], ["In", "2a", 0, 0, 0], ["Al", "2d", 0, 0.5, 0.5]], "relaxed_in": "r²SCAN", "starting_structure": "a calculated one from the Alexandria database"}, "values": {"sites": {"Ag": {"Vzz_1e21_V_per_m2": 3.25, "asymmetry": 0.53}, "In": {"Vzz_1e21_V_per_m2": -5.86, "asymmetry": 0.96, "isotope": "115In", "quadrupole_coupling_size_MHz": 109, "highest_NQR_line_MHz": 16.8}, "Al": {"Vzz_1e21_V_per_m2": 2.45, "asymmetry": 0.88, "Vzz_axis": "at 88° to its shortest bond (to Ag)", "isotope": "27Al", "quadrupole_coupling_size_MHz": 8.68, "highest_NQR_line_MHz": 2.34}}}, "ground_state": {"method": "r²SCAN", "program": "dft", "energy_above_hull_meV_per_atom": 89, "magnetic_order": "none"}, "notes_on_the_results": {"notes": ["By Löwdin's projections, Al's p orbital along the axis of Vzz holds 0.64 electrons, and the two across it 0.85 each on average. These counts move charge from anions to cations, so they compare only between sites with like neighbours, and to about 0.03 electron. In our tests such counts followed large changes of a gradient, but not always those of about 10%.", "At Ag and In, a coarser mesh of k-points may change the gradient by up to a quarter, or by 0.04 × 10²¹ V/m² where it is small.", "Where the asymmetry is near 1, Vzz's sign and axis say little."]}, "run_times": {"this_property": ["r²SCAN single point with electric field gradients, 2 runs (4 atoms): 17 s (6,075 k-points) and 74 s (14,400 k-points) on 16 vCPUs (Intel Xeon).", "r²SCAN single point (4 atoms, 3,240 k-points): 23 s on 16 vCPUs (Intel Xeon).", "Together these used 30 vCPU-minutes."]}}